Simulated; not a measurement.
{"formula": "Li3MnPu2S6", "space_group": "C2/m", "property": "magnetic ground state among collinear orders", "method": {"name": "r²SCAN", "program": "dft", "known_error": "On compounds of Ce, Yb and the actinides in our tests, it told rightly whether a magnet has a net moment or is an antiferromagnet in 29 of 41, and gave moments to 30 of 43 that have no magnetic order."}, "notes": ["The moments are spins alone, and a site's is that within a sphere whose radius is about 0.4 of its atom's shortest bond.", "A label such as S1 counts that element's sites, in the structure's order.", "The values with spin–orbit coupling rest on a further run, with no atom moved and the spins started along c. All the others leave it out. A small change in an actinide's spin doesn't show that the coupling matters little.", "The polarisation is averaged over about 0.1 eV.", "A partly filled 5f shell has several states in r²SCAN, and a calculation can end in one that is up to 0.1 eV per atom above the lowest, with another gap and another ranking of the magnetic orders.", "The moments on plutonium are the spins alone, without the orbital moment, which opposes the spin and is usually as large or larger. The real moments on plutonium, and their order, may be quite different, or they may vanish. With five 5f electrons plutonium's real moment is about 1 μB at most, and with six it is zero, so a larger spin here doesn't mean a larger real moment.", "Without a U, r²SCAN can turn an insulating sulfide or selenide with moments into a metal, as r²SCAN did GaV₄S₈ in our tests, though most such metals had no gap in HSE06 either.", "r²SCAN can give a metal moments that are too large, or that the real one lacks, and can choose the wrong order."], "caution": "Some of these results are doubtful; see the notes after them.", "structure": {"cell": {"a": 6.658, "b": 11.625, "c": 6.544, "beta": 109.98}, "sites": [["Li", "2a", 0, 0, 0], ["Li", "4g", 0, 0.3373, 0], ["Mn", "2d", 0, 0.5, 0.5], ["Pu", "4h", 0, 0.1672, 0.5], ["S", "4i", 0.2553, 0, 0.7464], ["S", "8j", 0.2441, 0.3382, 0.7484]], "relaxed_in": "r²SCAN", "starting_structure": "a calculated one from the Alexandria database"}, "values": {"magnetic_order": "ferrimagnetic", "kind_of_order_is_decided_in_this_method": false, "net_moment_μB_per_formula_unit": 4.0, "magnetisation_T": 0.2, "site_moments_μB": {"Mn": -4.39, "Pu": 4.33, "S1": -0.09, "S2": -0.09}, "spin_polarisation_at_fermi_level_percent": 100, "whole_band_gap_of_the_insulating_spin_eV": 2.06, "with_spin_orbit": {"sizes_of_spin_moments_μB": {"Mn": 4.39, "Pu": 4.13}, "net_spin_moment_μB_per_formula_unit": 3.7}, "without_it_on_the_same_k_points": {"sizes_of_spin_moments_μB": {"Mn": 4.39, "Pu": 4.33}, "net_spin_moment_μB_per_formula_unit": 4.0}, "list_of_orders": [{"order": "spins opposed in half of the Pu–Pu pairs at 3.86 Å, 2/3 of the Mn–Pu pairs at 3.87 Å and 3/4 of the Pu–Pu pairs at 6.52 Å", "energy_meV_per_magnetic_atom": -1.8}, {"order": "spins opposed in half of the Pu–Pu pairs at 3.86 Å, 2/3 of the Mn–Pu pairs at 3.87 Å and 1/4 of the Pu–Pu pairs at 6.52 Å", "energy_meV_per_magnetic_atom": -0.5}, {"order": "parallel spins", "energy_meV_per_magnetic_atom": 0}, {"order": "the ground state's order (spins opposed in none of the Pu–Pu pairs at 3.86 Å, all of the Mn–Pu pairs at 3.87 Å and none of the Pu–Pu pairs at 6.52 Å)", "energy_meV_per_magnetic_atom": 4.1}, {"order": "spins opposed in all of the Pu–Pu pairs at 3.86 Å, 2/3 of the Mn–Pu pairs at 3.87 Å and half of the Pu–Pu pairs at 6.52 Å", "energy_meV_per_magnetic_atom": 4.3}]}, "ground_state": {"method": "r²SCAN", "program": "dft", "energy_above_hull_meV_per_atom": 14}, "notes_on_the_results": {"notes": ["By their coarse meshes of k-points, the list's energies can be several meV off.", "The magnetic order is undecided, since the lowest states are too close to rank with confidence. One of them has a net moment of 14.0 μB per formula unit, and the values are for another. Spins are opposed in all of the Mn–Pu pairs at 3.86 Å and in none of the Pu–Pu pairs at 3.89 Å.", "This is the lowest state found from 14 collinear starts. The list's distances and energies, per Mn or Pu atom, are from rougher runs with fewer k-points, on the structure to which parallel spins first relaxed. With the two compared states relaxed and with the full k-points, this state lies 0.4 meV per Mn or Pu atom below parallel spins. The order that is lowest in the list ends 7.6 meV per Mn or Pu atom above this one. It seems to lack the change of structure that this one has. So that difference may be no coupling of the spins, and the pattern of the opposed spins is in doubt. The list leaves out further states, from +2.4 up.", "Parallel spins gain 10.6 meV per Mn or Pu atom by a distortion that changes the crystal's symmetry, to which an opposed order led, and the comparison allows for that. Much of that gain may come from another filling of the f orbitals, and not from the atoms' moves.", "A distortion to a lower symmetry strains the crystal by up to 0.8% and shifts atoms by up to 0.02 Å, which is averaged out in the structure that is given.", "The ground state's Fermi level lies about 0.1 eV above a gap of about 0.3 eV, with 1 electron between them for every 12 atoms. It is a half-metal, with its gap in the minority spin. r²SCAN puts the filled 5f levels of plutonium too high and the empty ones too low, which can close a gap, and then makes its magnetic order and spin polarisation unreliable."]}}